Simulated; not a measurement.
{"formula": "Sr2ZnRuO6", "space_group": "P2_1/c", "property": "magnetic ground state among collinear orders", "method": {"name": "r²SCAN", "program": "dft", "known_error": "On oxides and halides that come out as metals without a U in our tests, it told rightly whether a magnet has a net moment or is an antiferromagnet in 25 of 44, and gave moments to 32 of 38 that have no magnetic order. Its competing phases and elements may have used any of our builds. Put on one zero, their energies agreed within 0.13 meV per atom in nine of ten, but about one magnetic run in fifty ended in another state."}, "notes": ["The moments are spins alone, and a site's is that within a sphere whose radius is about 0.4 of its atom's shortest bond. That holds only a third to three quarters of a 4d or 5d ion's spin.", "A label such as O1 counts that element's sites, in the structure's order.", "The polarisation is averaged over about 0.1 eV.", "Without a U, r²SCAN can turn an insulating oxide or halide with moments into a metal.", "r²SCAN can give a metal moments that are too large, or that the real one lacks, and can choose the wrong order."], "caution": "Some of these results are doubtful; see the notes after them.", "values": {"magnetic_order": "ferromagnetic", "kind_of_order_is_decided_in_this_method": true, "net_moment_μB_per_formula_unit": 2.0, "magnetisation_T": 0.19, "site_moments_μB": {"Ru": 1.08, "O1": 0.07, "O2": 0.07, "O3": 0.07}, "spin_polarisation_at_fermi_level_percent": 100, "whole_band_gap_of_the_insulating_spin_eV": 1.27, "list_of_orders": [{"order": "parallel spins", "energy_meV_per_magnetic_atom": 0}, {"order": "spins opposed in 1/5 of the Ru–Ru pairs at 5.57 Å and half at 5.59 Å", "energy_meV_per_magnetic_atom": 15.6}, {"order": "spins opposed in 2/5 of the Ru–Ru pairs at 5.57 Å and none at 5.59 Å", "energy_meV_per_magnetic_atom": 23}, {"order": "spins opposed in 2/5 of the Ru–Ru pairs at 5.57 Å and all at 5.59 Å", "energy_meV_per_magnetic_atom": 31}]}, "structure": {"cell": {"a": 5.594, "b": 5.559, "c": 9.647, "beta": 125.36}, "sites": [["Sr", "4e", 0.2519, 0.0161, 0.7496], ["Zn", "2a", 0, 0, 0], ["Ru", "2d", 0.5, 0, 0.5], ["O", "4e", 0.2103, 0.004, 0.2592], ["O", "4e", 0.2643, 0.72, 0.0257], ["O", "4e", 0.3073, 0.2369, 0.0252]], "relaxed_in": "r²SCAN", "starting_structure": "a calculated one from the Open Quantum Materials Database"}, "ground_state": {"method": "r²SCAN", "program": "dft", "energy_above_hull_meV_per_atom": 10}, "notes_on_the_results": {"notes": ["By their coarse meshes of k-points, the list's energies can be several meV off.", "This is the lowest state found from ten collinear starts. The list's distances and energies, per Ru, are from rougher runs with fewer k-points, on the structure relaxed from parallel spins. With the two compared states relaxed and with the full k-points, the best other state of short period (spins opposed in 2/5 of the pairs at 5.57 Å and all at 5.59 Å) lies 26 meV per Ru higher. An order that turns over less often, as with two layers up and two down, or unevenly, as with one spin in four, lies closer to parallel spins, at +13.8 meV per Ru with the full k-points, but isn't counted as the best other state. At least one more order whose period is longer than the shortest in its direction lies closer too, and isn't counted either. The list leaves out further states, from +39 up.", "It is a half-metal, with its gap in the minority spin.", "The ground state leaves out spin–orbit coupling, which is strong on Ru, and can change or remove the moments, and with them the order and any gap."]}}